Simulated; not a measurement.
{"formula": "SrIn(BF4)F2", "space_group": "P1", "property": "Bader charges", "method": {"name": "r²SCAN+rVV10, with Bader's analysis of the density", "program": "our DFT code", "known_error": "In our tests on over 100 crystals, our DFT code's and VASP's mean charges of an element differed by 0.01 e in the median, and by about 0.3 e at most, in perchlorates, where our DFT code's match a calculation with all the electrons."}, "notes": ["Sites are numbered by element in the order of the structure's list, and are given only where an element's atoms differ by 0.05 e or more.", "A Bader charge is not an oxidation state: in a salt it's usually smaller, and in an alloy it also counts how the atoms share the space.", "Our own script averages the atoms' charges, and gives any maximum of the density on a bond between two like atoms of a non-metal or metalloid to those atoms.", "The remaining notes are on the crystal's structure and ground state.", "The gap of a halide in r²SCAN+rVV10 is typically 25 to 35% too narrow, by our tests."], "caution": "The crystal's structure or ground state is in some doubt; see the notes after the results.", "structure": {"cell": {"a": 4.458, "b": 4.981, "c": 7.301, "alpha": 77.49, "beta": 75.35, "gamma": 77.27}, "sites": [["Sr", "1a", 0, 0, 0], ["In", "1a", 0.6088, 0.6736, 0.6306], ["B", "1a", 0.2712, 0.3758, 0.2059], ["F", "1a", 0.1149, 0.6022, 0.296], ["F", "1a", 0.2186, 0.4452, 0.0139], ["F", "1a", 0.154, 0.1328, 0.2919], ["F", "1a", 0.5691, 0.8795, 0.9138], ["F", "1a", 0.5938, 0.3318, 0.1966], ["F", "1a", 0.9627, 0.3489, 0.7319]], "relaxed_in": "r²SCAN+rVV10", "starting_structure": "a calculated one from the Alexandria database"}, "values": {"mean_charges_e": {"Sr": 1.73, "In": 0.89, "B": 2.52, "F": -0.86}, "charges_of_unlike_sites_e": {"F1": -0.87, "F2": -0.87, "F3": -0.86, "F4": -0.85, "F5": -0.86, "F6": -0.82}, "mean_basin_volumes_Å3": {"Sr": 17.2, "In": 36.0, "B": 1.0, "F": 15.9}}, "ground_state": {"method": "r²SCAN+rVV10", "program": "our DFT code", "energy_above_hull_meV_per_atom": 127, "magnetic_order": "none"}, "notes_on_the_results": {"notes": ["The remaining notes are on the crystal's structure and ground state.", "The crystal's relaxation moved far from the starting structure."]}, "run_times": {"this_property": ["Our DFT code, r²SCAN+rVV10 single point with Bader charges (9 atoms, 288 k-points): 14 s on 16 vCPUs (AMD EPYC)."]}}